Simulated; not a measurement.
{"formula": "K3Mn2O8", "space_group": "C2/m", "property": "orbital make-up of the electronic states", "method": {"name": "r²SCAN+U (U = 1.7 eV on Mn), with Löwdin's projections of the states", "program": "our DFT code", "known_error": "In our tests on eleven compounds of Cr to Ni, VASP's U, which acts on other orbitals than our DFT code's, gave the d states 1 to 9 points more of the valence edge, in one made the lowest empty state another band's, and moved the d states' centre up by up to 0.4 eV and the anion's p down by up to 0.6 in the five where those were compared, while another choice of orbitals often changes a share by 10 to 60% of itself."}, "notes": ["Our DFT code projects the states on free atoms' orbitals, made orthogonal by Löwdin's method, and our own script averages over energy, so counts and shares are approximate.", "A shell's centre is the mean energy of the middle 80% of its filled states, over all its element's atoms, and its marks are the means around their 10% and 90% points. Its count includes its share of the bonds, so a formally empty shell has one too.", "What a shell has below the lowest energy that is counted, as in the 2s bands of N, O and F, is left out, so its count can be short.", "Energies are from the Fermi level, and states are counted down to −12 eV, or −17 for K 3p. A shell may have gaps between its marks, so its centre is a mean and needn't be a level. Weight in a distant band can pull a mark far out, and the centre too.", "The U lowers the filled states of the shell that it acts on and raises the empty ones, so these figures depend on its size.", "Densities of states are of both spins, and are converged to about 5%, except beside narrow peaks and in dips. Those at the Fermi level are averaged over about 0.1 eV, so beside a steep edge they take in its tail.", "The empty d shell of K isn't projected on, though those of Ca, Sr and Ba are. So the other atoms' figures take in part of that weight, and can read up to about a fifth higher than they would beside one of those three.", "The rest of the states lies in shells that aren't named, such as most elements' outer s, or in no orbital, as between the atoms. Most metals' empty p shells aren't projected on, so their neighbours' counts and shares take in part of that weight.", "The remaining notes are on the crystal's structure and ground state.", "r²SCAN+U can choose the wrong magnetic order, or give one to a crystal that really has none."], "caution": "The crystal's structure or ground state is in some doubt; see the notes after the results.", "structure": {"cell": {"a": 9.91, "b": 5.726, "c": 7.779, "beta": 114.91}, "sites": [["K", "2a", 0, 0, 0], ["K", "4i", 0.2041, 0, 0.6108], ["Mn", "4i", 0.4084, 0, 0.2231], ["O", "4i", 0.28, 0, 0.3003], ["O", "4i", 0.3316, 0, 0.9948], ["O", "8j", 0.0115, 0.2703, 0.3015]], "relaxed_in": "r²SCAN+U (U = 1.7 eV on Mn)", "starting_structure": "a calculated one from the Materials Project"}, "values": {"filled_shells": {"K 3p": {"electrons_per_atom": 6.0, "centre_eV": -12.56, "lower_mark_eV": -12.7, "upper_mark_eV": -12.4}, "Mn 3d": {"electrons_per_atom": 4.7, "centre_eV": -5.73, "lower_mark_eV": -6.2, "upper_mark_eV": -4.4}, "O 2p": {"electrons_per_atom": 4.7, "centre_eV": -3.67, "lower_mark_eV": -5.9, "upper_mark_eV": -2.1}}, "states_at_the_fermi_level_per_eV_per_atom": 0.29, "mean_states_per_eV_per_atom_in_ranges_from_the_fermi_level": {"−1.5 to 0 eV": 0.052, "−0.3 to 0 eV": 0.26, "0 to 0.3 eV": 0.35, "0 to 1.5 eV": 0.31}, "shares_at_the_fermi_level_percent": {"O 2p": 57, "Mn 3d": 39, "the rest": 3}, "states_at_the_fermi_level_per_eV_per_atom_of_its_element": {"Mn 3d": 0.76, "O 2p": 0.28}}, "ground_state": {"method": "r²SCAN+U", "program": "our DFT code", "energy_above_hull_meV_per_atom": 41, "magnetic_order": "ferromagnetic", "kind_of_order_is_decided_in_this_method": false}, "notes_on_the_results": {"notes": ["Within 1.5 eV of the Fermi level the density of states, per eV and atom and averaged over about 0.1 eV, is highest (0.44) at the upper end of that range. Unaveraged, it is under 0.002, as in a gap or a very light band, from about −1.83 to −0.28 eV.", "The remaining notes are on the crystal's structure and ground state.", "The crystal's structure is within 0.1 Å of space group R-3m.", "The crystal's relaxation began in space group P2_1/m with 26 atoms in the primitive cell, and ended within 0.03 Å of the higher symmetry of space group C2/m.", "The magnetic order is undecided, since the lowest states are too close to rank with confidence.", "The electrons with a U may settle in several states, and this is the lowest that a search found in this cell.", "The ground state's Fermi level lies about 0.3 eV above a gap of about 1.6 eV, with 1 electron between them for every 13 atoms.", "The crystal comes out as a metal with its U, which suits insulators: a U favours moments, and an order of charges or orbitals that would open a gap can be missed."]}, "run_times": {"this_property": ["Our DFT code, r²SCAN+U single point with density of states (26 atoms, 120 k-points, 864-point k-mesh for the density of states, spin-polarised): 3.6 min on 16 vCPUs (AMD EPYC)."]}}